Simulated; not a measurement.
{"formula": "La4Mn3RuSi4", "space_group": "P-4m2", "property": "plasma frequency and Fermi velocity", "method": {"name": "r²SCAN", "program": "The DFT code and BoltzTraP2 26.3.1", "known_error": "In our tests on 28 metals, its plasma frequencies missed the measured ones by 13% in the median and were mostly too high, most of all in the magnets Fe and FeSn, at 1.7 and 2.6 times the measured."}, "notes": ["BoltzTraP2 interpolated the bands from 220 irreducible k-points. The sums over the Fermi surface are at 300 K, without spin–orbit coupling. The plasma frequency is Drude's, unscreened. All electrons are taken to have one mean free path λ, which isn't calculated. Correlations that make electrons heavier are left out.", "These are the figures of the magnetic order that is given, and can change much with that order.", "The remaining notes are on the crystal's structure and ground state.", "r²SCAN can give a metal moments that are too large, or that the real one lacks, and can choose the wrong order."], "caution": "The crystal's structure or ground state is in some doubt; see the notes after the results.", "structure": {"cell": {"a": 4.164, "c": 15.06}, "sites": [["La", "2g", 0, 0.5, 0.1661], ["La", "2g", 0, 0.5, 0.6594], ["Mn", "1a", 0, 0, 0], ["Mn", "1b", 0.5, 0.5, 0], ["Mn", "1c", 0.5, 0.5, 0.5], ["Ru", "1d", 0, 0, 0.5], ["Si", "2g", 0, 0.5, 0.4117], ["Si", "2g", 0, 0.5, 0.9026]], "relaxed_in": "r²SCAN", "starting_structure": "a calculated one, made by putting other elements into a structure from the Materials Project or the Crystallography Open Database and relaxing it with the learned potential PET-OMat"}, "values": {"plasma_frequency_eV": 1.6, "rms_fermi_velocity_1e5_m_per_s": 2.04, "resistivity_times_mean_free_path_1e-16_ohm_m2": 43.4, "lowest_plasma_frequency_eV": 1.57, "highest_plasma_frequency_eV": 1.61, "resistivity_times_mean_free_path_along_best_axis_1e-16_ohm_m2": 41.2, "resistivity_times_mean_free_path_along_worst_axis_1e-16_ohm_m2": 48.6, "spin_polarisation_of_current_percent": 20}, "ground_state": {"method": "r²SCAN", "program": "dft", "energy_above_hull_meV_per_atom": 25, "magnetic_order": "ferrimagnetic", "kind_of_order_is_decided_in_this_method": false}, "notes_on_the_results": {"notes": ["The plasma frequency is 1.61 eV in the ab plane and 1.57 along c, with a root mean square of 1.60.", "The resistivity times λ is 41.2 × 10⁻¹⁶ Ω m² in the ab plane and 48.6 along c, with a harmonic mean of 43.4.", "The mean plasma frequency is 1.24 eV for the majority spin and 1.01 eV for the minority spin, which add in squares. In these sums the two spins have 0.24 and 0.27 states per eV and atom, with root-mean-square velocities of 2.30 and 1.77 × 10⁵ m/s. With one relaxation time, the current's spin polarisation is 20%, in favour of the majority spin.", "The remaining notes are on the crystal's structure and ground state.", "The magnetic order is undecided, since the lowest states are too close to rank with confidence."]}, "run_times": {"this_property": ["r²SCAN single point with band energies, 5 runs (12 atoms, 324 k-points, spin-polarised): from 36 s (bands at 42 k-points) to 1.8 min (bands at 320 k-points) on 16 vCPUs (AMD EPYC), summing to 5.5 min.", "BoltzTraP2, band interpolation and Boltzmann transport, 3 runs (12 atoms, 13 bands): from 4 s (42 irreducible k-points) to 6 s (84 irreducible k-points) on 4 vCPUs (AMD EPYC), summing to 15 s.", "Together these used 89 vCPU-minutes."]}}